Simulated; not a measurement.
{"formula": "CaF2", "space_group": "Fm-3m", "property": "Seebeck coefficient against doping and temperature", "of": {"carriers": "holes"}, "method": {"name": "Boltzmann equation at a constant relaxation time, on HSE06's bands with spin–orbit coupling, as our own script fitted them to its levels and r²SCAN's", "program": "The DFT code and BoltzTraP2 26.3.1", "known_error": "In our only tests with gaps over 1 eV in r²SCAN, on three oxides and TiCoSb, whose gaps reach 2.2 eV, it fell short of all 14 measured coefficients, typically by a third."}, "notes": ["BoltzTraP2 interpolated the bands from 165 k-points that symmetry leaves distinct, and misses further points near the edges by about 1 meV.", "Each mass is that of one parabolic band with as many holes and the same conductivity or Seebeck coefficient.", "While one sign of carrier conducts, the coefficient depends on how the relaxation time changes with energy, and not on its length. The second set of values has scattering in proportion to the density of states, which in doped crystals missed measurements by more, nearly always falling short, and sometimes had the wrong sign.", "Doping only moves the Fermi level in the static crystal's bands, which is crude at 10²¹ per cm³. Phonon drag and polarons are left out, and whether the crystal can be so doped or so heated isn't calculated.", "The remaining notes are on the crystal's structure and ground state.", "The gap of a halide in r²SCAN is typically 25 to 35% too narrow, by our tests."], "caution": "Some of these results are doubtful; see the notes after them.", "structure": {"cell": {"a": 5.439}, "sites": [["Ca", "4a", 0, 0, 0], ["F", "8c", 0.25, 0.25, 0.25]], "relaxed_in": "r²SCAN", "starting_structure": "a measured one from the Crystallography Open Database"}, "values": {"net_doping_per_cm3": [1e+18, 1e+19, 1e+20, 1e+21], "seebeck_coefficient_microvolt_per_K": {"300 K": [748, 550, 354, 170], "600 K": [847, 649, 452, 259], "900 K": [915, 717, 519, 324]}, "seebeck_coefficient_with_scattering_by_density_of_states_microvolt_per_K": {"300 K": [692, 494, 298, 122], "600 K": [782, 584, 386, 194], "900 K": [841, 643, 445, 251]}, "conductivity_over_relaxation_time_1e18_per_ohm_m_s": {"300 K": [0.014, 0.14, 1.4, 13], "600 K": [0.012, 0.12, 1.2, 12], "900 K": [0.0099, 0.099, 0.99, 9.7]}, "fermi_level_below_the_valence_band_top_eV": {"300 K": [-0.16, -0.1, -0.04, 0.04], "600 K": [-0.38, -0.26, -0.14, -0.01], "900 K": [-0.63, -0.45, -0.27, -0.09]}, "conductivity_mass_in_electron_masses": {"300 K": [2.0, 2.0, 2.0, 2.1], "600 K": [2.4, 2.4, 2.4, 2.5], "900 K": [2.8, 2.8, 2.8, 2.9]}, "seebeck_mass_in_electron_masses": {"300 K": [7.2, 7.2, 7.2, 7.3], "600 K": [7.7, 7.8, 7.8, 7.9], "900 K": [8.7, 8.7, 8.8, 8.9]}, "highest_power_factor_over_relaxation_time_1e10_W_per_m_K2_s": {"300 K": 38, "600 K": 77, "900 K": 100}, "doping_at_that_power_factor_per_cm3": {"300 K": 1e+21, "600 K": 1e+21, "900 K": 1e+21}, "seebeck_coefficient_at_that_power_factor_microvolt_per_K": {"300 K": 170, "600 K": 259, "900 K": 324}, "gap_of_these_bands_eV": 9.45}, "ground_state": {"method": "r²SCAN", "program": "dft", "energy_above_hull_meV_per_atom": 0, "magnetic_order": "none"}, "notes_on_the_results": {"notes": ["The bands are r²SCAN's, corrected by a fit to HSE06's own levels at 58 k-points. Near the edges the fit misses a point that is left out of it by about 1 meV, on average.", "The bands have a gap of 9.45 eV, against a gap of 8.03 eV in r²SCAN with spin–orbit coupling.", "Within 0.3 eV of their top, the valence bands have maxima at X (3 valleys), at a point near k = (0.32, 0, 0) (6 valleys, 0.23 eV lower), at Γ (one valley, 0.24 eV lower) and at W (6 valleys, 0.28 eV lower). Here k is in the reciprocal axes of the conventional cell. Valleys with a barrier of under 15 meV between them count as one.", "The highest power factor is sought among the dopings of 10¹⁷ to 10²¹ per cm³ that give the coefficient the carriers' own sign, and leave the Fermi level within 0.5 eV of the gap. At 300, 600 and 900 K it is still rising at one of those limits.", "The remaining notes are on the crystal's structure and ground state.", "Only estimates put some other structures of this formula higher, so one may still be lower. They rest partly on a stored DFT result in the DFT code's r²SCAN+rVV10, shifted by a fit to the scale of the DFT code's r²SCAN, and partly on a structure that a learned potential relaxed, and DFT didn't."]}, "run_times": {"this_property": ["r²SCAN+SOC single point with band energies, 5 runs (3 atoms, 6×6×6 k-mesh): from 2 s (bands at 8 k-points) to 7 s (bands at 4 k-points) on 4 vCPUs (Intel Xeon), summing to 22 s.", "Gaussian-process model of a hybrid's correction to the bands, 3 runs: 1 to 2 s each on 4 vCPUs (AMD EPYC), summing to 5 s.", "HSE06+SOC single point with band energies, 2 runs (3 atoms, 5×5×5 k-mesh, light settings): 29 s (bands at 20 k-points) and 2.8 min (bands at 28 k-points) on 16 vCPUs (Intel Xeon).", "BoltzTraP2, band interpolation and Boltzmann transport (3 atoms, 5 bands, 165 irreducible k-points): 13 s on 4 vCPUs (AMD EPYC).", "BoltzTraP2, band interpolation and search for valleys (3 atoms, 5 bands, 165 irreducible k-points): 7 s on 4 vCPUs (AMD EPYC).", "Together these used 56 vCPU-minutes."]}}